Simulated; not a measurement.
{"formula": "La2Ce3YN6", "space_group": "C2/m", "property": "Bader charges", "method": {"name": "r²SCAN, with Bader's analysis of the density", "program": "our DFT code", "known_error": "In our tests on over 100 crystals, our DFT code's and VASP's mean charges of an element differed by 0.01 e in the median, and by about 0.3 e at most, in perchlorates, where our DFT code's match a calculation with all the electrons."}, "notes": ["A Bader charge is not an oxidation state: in a salt it's usually smaller, and in an alloy it also counts how the atoms share the space.", "Our own script averages the atoms' charges, and gives any maximum of the density on a bond between two like atoms of a non-metal or metalloid to those atoms.", "Electrons between the atoms, as in an electride, count as an atom's unless the density has a maximum there.", "The remaining notes are on the crystal's structure and ground state.", "r²SCAN leaves the 4f electron of trivalent Ce at the Fermi level, which can make an insulator a metal. A partly filled 4f shell has several states in r²SCAN, and a calculation can end in one that is up to 0.1 eV per atom above the lowest.", "r²SCAN can give a metal moments that are too large, or that the real one lacks, and can choose the wrong order."], "caution": "The crystal's structure or ground state is in some doubt; see the notes after the results.", "values": {"mean_charges_e": {"La": 1.7, "Ce": 1.83, "Y": 1.92, "N": -1.8}, "mean_basin_volumes_Å3": {"La": 19.7, "Ce": 18.0, "Y": 14.0, "N": 15.6}}, "structure": {"cell": {"a": 6.271, "b": 10.868, "c": 6.253, "beta": 109.47}, "sites": [["La", "4g", 0, 0.167, 0], ["Ce", "2c", 0, 0, 0.5], ["Ce", "4h", 0, 0.3355, 0.5], ["Y", "2b", 0, 0.5, 0], ["N", "4i", 0.268, 0, 0.2609], ["N", "8j", 0.2454, 0.341, 0.2587]], "relaxed_in": "r²SCAN", "starting_structure": "a calculated one from the Alexandria database"}, "ground_state": {"method": "r²SCAN", "program": "our DFT code", "energy_above_hull_meV_per_atom": 18, "magnetic_order": "antiferromagnetic", "kind_of_order_is_decided_in_this_method": false}, "notes_on_the_results": {"notes": ["The remaining notes are on the crystal's structure and ground state.", "The magnetic order is undecided, since the lowest states are too close to rank with confidence."]}, "run_times": {"this_property": ["Our DFT code, r²SCAN single point with Bader charges (24 atoms, 256 k-points, spin-polarised): 3.1 min on 16 vCPUs (Intel Xeon)."]}}